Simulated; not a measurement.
{"formula": "YMg3Cu2", "space_group": "P6_3/mmc", "property": "relaxed structure and formation energy", "method": {"name": "r²SCAN", "program": "dft", "known_error": "On alloys and other crystals with few anions or none in our tests, it missed measured formation enthalpies by 0.05 eV per atom and volumes by 1.5% on average. Its competing phases and elements may have used any of our builds. Put on one zero, their energies agreed within 0.13 meV per atom in nine of ten, but about one magnetic run in fifty ended in another state."}, "notes": ["A learned potential took the relaxation's first steps, and DFT finished it. No distortion of lower symmetry was looked for, except any that an order of spins or orbitals brings, so the crystal may be unstable against one.", "The hull is built from a list of measured and predicted phases of these elements, in the same method. Most of those were relaxed by a learned potential and then loosely by DFT, which in a few left the potential's cell as it was.", "In our tests the cohesive energies of 22 transition metals missed by 0.4 eV per atom on average, and a compound carries its elements' errors in proportion.", "The states at the Fermi level are averaged over about 0.1 eV.", "A label such as Mg1 counts that element's sites, in the structure's order.", "The formation energy is relative to hcp Y (ferromagnetic in r²SCAN, unlike the real metal; the moments lower that metal by about 40 meV per Y atom), hcp Mg and fcc Cu.", "Our list of phases has no other structure of this formula, so none was compared."], "structure": {"cell": {"a": 4.598, "c": 12.744}, "sites": [["Y", "2b", 0, 0, 0.25], ["Mg", "2a", 0, 0, 0], ["Mg", "4f", "1/3", "2/3", 0.088], ["Cu", "4f", "1/3", "2/3", 0.6378]], "relaxed_in": "r²SCAN", "before_relaxation": {"source": "a calculated one from the Alexandria database", "space_group": "P6_3/mmc", "cell": {"a": 4.632, "c": 12.768}, "sites": [["Y", "2b", 0, 0, 0.25], ["Mg", "2a", 0, 0, 0], ["Mg", "4f", "1/3", "2/3", 0.0927], ["Cu", "4f", "1/3", "2/3", 0.6365]]}}, "values": {"formation_energy_eV_per_atom": -0.086, "energy_above_hull_meV_per_atom": 74, "cohesive_energy_eV_per_atom": 2.93, "band_gap_eV": 0.0, "states_at_fermi_level_per_eV_per_atom": 0.63, "unenhanced_sommerfeld_coefficient_mJ_per_K2_per_mol_of_atoms": 1.48, "density_g_per_cm3": 4.11, "volume_Å3_per_atom": 19.45, "magnetic_order": "none", "dimensions_of_bonding": 3, "is_polar": false, "nearest_neighbours_Å": {"Mg–Cu": 2.73, "Mg–Mg": 2.88, "Y–Cu": 3.02}, "neighbours": {"Y": "6 Cu at 3.02 Å and 8 Mg (2 at 3.19 and 6 at 3.36 Å)", "Mg1": "6 Mg at 2.88 Å, 6 Cu at 3.18 Å and 2 Y at 3.19 Å", "Mg2": "4 Cu (3 at 2.73 and 1 at 2.88 Å), 3 Mg at 2.88 Å and 3 Y at 3.36 Å", "Cu": "7 Mg (3 at 2.73, 1 at 2.88 and 3 at 3.18 Å), 1 Cu at 2.86 Å and 3 Y at 3.02 Å"}, "lowest_mixture_of_other_formulas": [{"formula": "Y5Mg16Cu5", "space_group": "Cmcm", "share_of_atoms": 0.634, "formation_energy_eV_per_atom": -0.143, "structure_is_from": "the Materials Project"}, {"formula": "YMgCu4", "space_group": "F-43m", "share_of_atoms": 0.268, "formation_energy_eV_per_atom": -0.224, "structure_is_from": "the Materials Project"}, {"formula": "Mg2Cu", "space_group": "Fddd", "share_of_atoms": 0.098, "formation_energy_eV_per_atom": -0.095, "structure_is_from": "the Materials Project"}], "energy_above_that_mixture_meV_per_atom": 74}, "notes_on_the_results": {"notes": ["No lower state came from starting with parallel or opposed spins."]}, "run_times": {"relaxation_and_ground_state": ["The learned potential PET-MAD, first guess at the structure, which DFT may not use (12 atoms): 12 s on 4 vCPUs (AMD EPYC).", "r²SCAN single point, 8 runs (12 atoms): from 18 s (192 k-points, spin-polarised, light settings) to 39 s (484 k-points) on 4 vCPUs (Intel Xeon), summing to 3.6 min.", "r²SCAN single point, 3 runs (24 atoms, spin-polarised, light settings): from 11 s (128 k-points) to 38 s (96 k-points) on 16 vCPUs, summing to 61 s.", "r²SCAN relaxation, 2 runs (12 atoms, 5 steps): 8 s (484 k-points) and 14 s (192 k-points) on 16 vCPUs.", "r²SCAN single point with band energies (12 atoms, 243 k-points, bands at 104 k-points): 15 s on 16 vCPUs (Intel Xeon).", "Together these used 41 vCPU-minutes."]}}